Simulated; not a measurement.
{"material": "amorphous Zn₅₈Ga₃₃In₉ oxide", "family": "amorphous oxide semiconductors", "design": {"base": "Zn", "second": "In", "second_percent": 9, "third": "Ga", "third_percent": 33, "fourth": null, "fourth_percent": 0}, "nominal_atomic_percent": {"Ga": 14.93, "In": 4.07, "O": 54.75, "Zn": 26.24}, "method": "One cell of this glass, which learned potentials quenched from the melt and DFT then relaxed. One cell's values scatter about the glass's. Springs kept the hot anions from pairing. So fast a quench leaves more disorder than a real glass has, and the composition may really crystallise or unmix. VASP then calculated the cells in r²SCAN+rVV10 at one k-point, without spin. A cell counts as relaxed if no force is over 0.15 eV/Å. A learned potential proposes how the ions follow a strain or a field, and directions in which it slides are pinned. That can leave one cell's modulus a fifth too high. The moduli are Voigt's averages, an upper bound. Neighbours are counted within 1.32 times the cation's usual distance to its three nearest anions, and their means are over the cations. The mean bond length averages each kind of bond's median. The formation energy is from the elements' crystals and molecules, whose runs had their own cutoff and k-meshes, with no correction. The electrons' responses are plain r²SCAN's. ε∞ is from our DFT code, by perturbation theory on a 3×3×3 mesh, with the cells as VASP had relaxed them. The ions' part of κ is VASP's, with Born charges from a finite field at one k-point. The spectrum is VASP's, of independent electrons on a 3×3×3 mesh, with the empty bands raised by HSE06's shift. Tauc's line is fitted where α is 30,000 to 200,000 per cm, and no gap is given where it ends well below the cells' lowest transitions. The index is at 633 nm, from our DFT code's ε∞, with that spectrum's dispersion.", "check_against_measurements": {"summary": "Against measurements on dense films and bulk glasses of oxides and oxynitrides, this method's mean error, and its root-mean-square error in a change, were: density 1% low and 5% (45 cases); Young's modulus 18% low and 21% (29 cases); index 1% high and 3% (34 cases); dielectric constant κ 3% low and 37% (76 cases); Tauc gap 13% low and 23% (31 cases, and 1 with no value). Over amorphous materials of all sorts, they were 1% high and 2% for 50 bond lengths, and 1% high and 13% for 53 coordination numbers. No formation energy or thermal conductivity was compared. Those cases had ε∞ from VASP's finite field at one k-point, so the index and κ with our DFT code's ε∞ haven't been compared with measurements.", "properties": {"density": {"bar": "met", "least_change_taken_as_resolved": "12%"}, "Young's modulus": {"bar": "missed, with an error in a change of 21% (23% among films), against a bar of 11% and 64% for predicting no change", "least_change_taken_as_resolved": "26%"}, "refractive index": {"bar": "missed, with an error in a change of 4.1% among films, against a bar of 3.5% and 19% for predicting no change", "least_change_taken_as_resolved": "7%"}, "dielectric constant κ": {"bar": "missed, with an error in a change of 37% (45% among films), against a bar of 15% and 90% for predicting no change", "least_change_taken_as_resolved": "57%"}, "mean bond length": {"bar": "missed, with an error in a change of 2.7% among films, against a bar of 2% and 22% for predicting no change", "least_change_taken_as_resolved": "4%"}, "mean coordination number": {"bar": "missed, with an error in a change of 13% (15% among films), against a bar of 10% and 69% for predicting no change", "least_change_taken_as_resolved": "17%"}}}, "atoms_in_the_cell": {"Ga": 14, "In": 4, "O": 53, "Zn": 26}, "density_g_per_cm3": 5.604, "youngs_modulus_gpa": 101.316, "mean_coordination": 4.364, "mean_bond_length_angstrom": 1.97, "formation_energy_ev_per_atom": -1.736, "static_dielectric_constant": 12.133, "refractive_index": 2.067, "bulk_modulus_gpa": 102.524, "shear_modulus_gpa": 37.938, "electronic_dielectric_constant": 4.053, "hse06_gap_between_levels_at_gamma_ev": 2.536, "failures": [], "structure_from_the_learned_potential": {"cubic_cell_side_angstrom": 10.599, "positions_angstrom": {"Ga": [[5.542, 9.429, 1.714], [9.579, 4.61, 9.134], [1.114, 6.135, 0.459], [9.318, 8.078, 3.406], [7.579, 1.95, 6.631], [2.631, 4.481, 2.637], [1.591, 4.166, 6.948], [4.112, 9.622, 4.846], [10.532, 3.113, 1.076], [4.94, 7.934, 7.228], [0.274, 1.234, 6.479], [5.271, 6.0, 2.16], [7.57, 7.891, 8.983], [1.149, 9.038, 1.433]], "In": [[3.629, 8.256, 10.198], [3.353, 4.246, 10.039], [4.375, 5.272, 5.329], [7.757, 4.286, 3.046]], "O": [[5.784, 8.428, 8.839], [1.587, 7.273, 1.805], [5.061, 10.122, 3.377], [4.324, 0.93, 8.28], [3.103, 0.347, 5.597], [7.146, 3.707, 6.396], [9.43, 2.138, 7.102], [5.807, 2.273, 0.456], [1.173, 0.514, 7.961], [4.967, 7.664, 1.373], [4.158, 4.608, 1.36], [7.57, 0.701, 5.319], [2.838, 2.104, 0.114], [8.092, 6.166, 8.497], [7.983, 8.118, 0.128], [10.53, 4.837, 7.526], [3.232, 2.7, 3.075], [0.522, 8.153, 7.507], [2.507, 3.341, 8.321], [3.335, 8.47, 8.018], [10.557, 2.97, 9.848], [0.11, 10.517, 5.233], [4.312, 3.314, 5.856], [9.635, 0.146, 9.953], [2.944, 8.239, 5.104], [1.315, 4.853, 3.901], [2.59, 5.652, 6.554], [6.182, 5.565, 3.813], [9.984, 9.36, 2.179], [9.306, 3.813, 4.35], [8.372, 8.792, 7.578], [8.752, 3.18, 1.467], [5.686, 6.429, 6.506], [1.559, 9.0, 10.264], [8.07, 3.586, 9.191], [1.428, 4.39, 1.136], [6.555, 2.511, 3.095], [1.985, 10.222, 2.537], [7.782, 8.491, 4.299], [7.15, 10.445, 1.774], [7.127, 1.133, 8.212], [10.037, 5.864, 10.43], [5.484, 9.369, 6.2], [9.019, 6.357, 2.712], [2.529, 6.282, 9.783], [8.851, 6.143, 5.673], [6.812, 5.257, 1.204], [5.167, 4.226, 8.909], [0.529, 1.967, 2.434], [3.672, 5.896, 3.445], [1.296, 2.684, 5.77], [4.418, 10.021, 0.386], [0.277, 7.682, 4.364]], "Zn": [[4.481, 2.794, 7.674], [7.688, 9.513, 5.954], [9.036, 4.223, 6.256], [4.52, 1.154, 10.19], [0.169, 9.571, 8.897], [6.623, 0.653, 3.727], [6.709, 4.942, 7.813], [2.422, 1.33, 1.822], [8.4, 6.409, 0.864], [8.677, 9.81, 0.688], [6.575, 3.945, 10.35], [8.847, 1.704, 9.103], [2.112, 7.104, 3.737], [9.482, 7.154, 7.137], [0.27, 0.21, 3.374], [2.954, 10.427, 7.47], [1.1, 8.872, 5.701], [0.433, 3.103, 4.019], [2.017, 6.972, 7.83], [5.911, 10.347, 8.075], [3.169, 2.111, 4.957], [10.204, 5.735, 4.246], [1.495, 1.907, 9.285], [7.158, 6.771, 5.006], [7.459, 1.751, 1.371], [4.947, 2.856, 2.131]]}}, "structure_relaxed_by_dft": {"cubic_cell_side_angstrom": 10.568, "positions_angstrom": {"Ga": [[5.537, 9.411, 1.702], [9.549, 4.61, 9.096], [1.121, 6.133, 0.456], [9.286, 8.05, 3.397], [7.538, 1.956, 6.633], [2.628, 4.46, 2.63], [1.595, 4.156, 6.9], [4.09, 9.593, 4.817], [10.512, 3.105, 1.064], [4.889, 7.906, 7.185], [0.253, 1.23, 6.459], [5.247, 5.986, 2.144], [7.531, 7.876, 8.966], [1.168, 9.006, 1.453]], "In": [[3.644, 8.237, 10.155], [3.322, 4.224, 10.007], [4.395, 5.23, 5.297], [7.738, 4.287, 3.043]], "O": [[5.735, 8.388, 8.816], [1.588, 7.238, 1.829], [5.039, 10.115, 3.358], [4.312, 0.919, 8.235], [3.05, 0.326, 5.573], [7.095, 3.709, 6.366], [9.394, 2.17, 7.09], [5.797, 2.271, 0.442], [1.154, 0.496, 7.933], [4.953, 7.648, 1.357], [4.148, 4.588, 1.342], [7.558, 0.714, 5.312], [2.826, 2.097, 0.108], [8.068, 6.152, 8.478], [7.947, 8.114, 0.146], [10.512, 4.86, 7.49], [3.224, 2.68, 3.06], [0.516, 8.117, 7.498], [2.495, 3.319, 8.285], [3.298, 8.451, 7.996], [10.532, 2.974, 9.799], [0.058, 10.464, 5.23], [4.3, 3.28, 5.827], [9.643, 0.168, 9.943], [2.95, 8.187, 5.119], [1.316, 4.831, 3.911], [2.615, 5.634, 6.519], [6.162, 5.55, 3.806], [9.97, 9.333, 2.179], [9.277, 3.788, 4.344], [8.351, 8.784, 7.569], [8.736, 3.189, 1.466], [5.673, 6.406, 6.486], [1.57, 8.973, 10.246], [8.037, 3.58, 9.16], [1.422, 4.382, 1.132], [6.542, 2.517, 3.087], [2.016, 10.175, 2.574], [7.742, 8.485, 4.273], [7.148, 10.429, 1.779], [7.112, 1.116, 8.215], [10.011, 5.876, 10.386], [5.473, 9.345, 6.172], [8.997, 6.319, 2.705], [2.538, 6.263, 9.75], [8.805, 6.123, 5.655], [6.79, 5.249, 1.196], [5.133, 4.238, 8.876], [0.534, 1.935, 2.411], [3.667, 5.876, 3.433], [1.287, 2.664, 5.743], [4.399, 10.009, 0.385], [0.271, 7.654, 4.369]], "Zn": [[4.466, 2.785, 7.649], [7.694, 9.496, 5.935], [9.004, 4.205, 6.245], [4.519, 1.158, 10.138], [0.174, 9.528, 8.883], [6.622, 0.656, 3.711], [6.67, 4.952, 7.779], [2.435, 1.291, 1.807], [8.378, 6.39, 0.853], [8.672, 9.798, 0.692], [6.542, 3.954, 10.308], [8.83, 1.71, 9.095], [2.1, 7.048, 3.765], [9.456, 7.123, 7.12], [0.279, 0.203, 3.381], [2.931, 10.384, 7.451], [1.098, 8.843, 5.702], [0.424, 3.07, 3.991], [2.002, 6.925, 7.816], [5.891, 10.305, 8.023], [3.148, 2.084, 4.931], [10.178, 5.706, 4.256], [1.487, 1.881, 9.251], [7.116, 6.773, 5.001], [7.448, 1.761, 1.358], [4.936, 2.845, 2.116]]}}, "run_times": ["r²SCAN response to a field in our DFT code, 4 runs (95 to 104 atoms): 25 to 34 s each on one H100."]}